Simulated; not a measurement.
{"formula": "BaPbIn2Br6", "space_group": "R3", "property": "refractive index and optical absorption", "method": {"name": "r²SCAN+rVV10 by independent particles, moved to HSE06's gap, without excitons, local fields, phonons or spin–orbit coupling", "program": "dft", "known_error": "In our tests on 54 crystals with direct gaps over 1.2 eV, it missed the refractive index measured below the gap by 3% on average, while Abbe numbers were about a quarter too high, and absorption near the edge was often only half the measured."}, "notes": ["If p, d or f levels of Pb form a band edge, spin–orbit coupling mixes them, which can brighten a weak or forbidden transition, though not one that parity forbids, and can shrink the spread between polarisations.", "The onsets share the error of HSE06's gap. In our tests on ten halides of Tl or Pb, HSE06 without spin–orbit coupling missed the measured gap by 0.3 eV on average, either way.", "In our tests on five halides of Tl or Pb, HSE06's gap with the coupling was 0.4 to 1.0 eV narrower than the measured one.", "Coordinates of k are in the reciprocal axes of the conventional cell.", "The remaining notes are on the crystal's structure and ground state.", "Without spin–orbit coupling, the gap in r²SCAN+rVV10 of a halide of Tl or Pb is typically about 10% too narrow.", "With spin–orbit coupling a gap in r²SCAN+rVV10 is usually too narrow, so it needn't be nearer the real one than the gap without."], "caution": "Some of these results are doubtful; see the notes after them.", "values": {"refractive_index_at_long_wavelengths": 2.16, "electronic_permittivity": 4.68, "refractive_index_at_589_nm": 2.29, "refractive_index_at_589_nm_by_polarisation": {"across c": 2.27, "along c": 2.33}, "birefringence_at_long_wavelengths": 0.016, "birefringence_at_589_nm": 0.054, "abbe_number": 11, "onset_of_direct_absorption_at_1_per_μm_eV": 2.92, "onset_above_band_gap_eV": 0.11, "onset_of_direct_absorption_at_10_per_μm_eV": 3.84, "direct_absorption_at_589_nm_per_μm": 0, "efficiency_of_an_ideal_solar_cell_0.5_μm_thick_by_direct_absorption_percent": 5.4}, "structure": {"cell": {"a": 8.561, "c": 16.501}, "sites": [["Ba", "3a", 0, 0, 0], ["Pb", "3a", 0, 0, 0.4863], ["In", "3a", 0, 0, 0.2341], ["In", "3a", 0, 0, 0.7345], ["Br", "9b", 0.0746, 0.6902, 0.5294], ["Br", "9b", 0.0847, 0.4048, 0.0295]], "relaxed_in": "r²SCAN+rVV10", "starting_structure": "a calculated one from the Alexandria database"}, "ground_state": {"method": "r²SCAN+rVV10", "program": "dft", "energy_above_hull_meV_per_atom": 91, "magnetic_order": "none"}, "notes_on_the_results": {"notes": ["Every transition is moved up by 0.42 eV, which makes the least direct gap 2.81 eV, as in HSE06. That is also its band gap.", "The transition across r²SCAN+rVV10's least direct gap, at the zone-boundary point k = (0, 0, 1.5), is weak: its Kane energy 2|p|²/m is 0.02 eV, as a mean over polarisations (0.00 across c and 0.06 along c). The first transition at that point whose mean Kane energy is 1 eV or more lies 0.09 eV higher.", "Some polarisation reaches 1 per μm at 2.89 eV, and at 3.05 eV all of them do, a spread of 0.16 eV. By axis, it is first reached at 3.05 eV across c and 2.89 eV along c.", "Up to 10 eV, the mean ε₂, smoothed by 0.1 eV, has a peak of 9.0 at 5.4 eV.", "The mean indices, the absorption, its onsets and the efficiency are from n and k averaged over the three principal polarisations, whose permittivities are the eigenvalues of the complex tensor. The electronic permittivity is the mean of those eigenvalues in the static limit, and so needn't be the mean index squared.", "Sunlight (AM1.5G) offers 3.0 mA/cm² above the band gap of 2.81 eV, of which a film 500 nm thick on a mirror, with no reflection at its front, absorbs 2.4. With only the radiative loss of a perfect absorber with that gap, a film's efficiency would be 5.4%.", "Spin–orbit coupling, which is left out, narrows the least direct gap by 0.28 eV, and may move the onsets by as much. The Abbe number would be lower, with the edge so near to blue light. A solar cell's efficiency could be far from this one.", "The remaining notes are on the crystal's structure and ground state.", "The crystal's relaxation moved far from the starting structure."]}, "run_times": {"this_property": ["HSE06 single point with band energies (10 atoms, 3×3×3 k-mesh, bands at 3 k-points): 17 s on 16 vCPUs (Intel Xeon).", "r²SCAN+rVV10 single point with independent-particle optics (10 atoms, 50 k-points, 111 bands, k·p interpolation between the k-points): 61 s on 4 vCPUs (Intel Xeon).", "r²SCAN+rVV10 single point with independent-particle optics (10 atoms, 50 k-points, 1 k-point for the optics, 26 empty bands): 40 s on 4 vCPUs (Intel Xeon).", "Together these used 11 vCPU-minutes."]}}